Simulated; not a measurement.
{"formula": "SbTeI", "space_group": "C2/m", "property": "an insulator's quasiparticle gap, as photoemission measures it", "method": {"name": "G₀W₀, starting from the crystal as relaxed in r²SCAN+rVV10", "program": "dft", "settings": {"start": "PBE"}, "as_run": ["G₀W₀ from PBE, by the DFT code, on the structure that r²SCAN+rVV10 relaxed in the DFT code, with the screening's full dependence on frequency and without spin–orbit coupling or phonons."], "by_quantity": ["band gap, least direct gap: G₀W₀ from PBE"], "in_general": "One step of many-body perturbation theory corrects a starting functional's band edges for screened exchange and correlation. Excitons, phonons and spin–orbit coupling, which usually lower absorption edges, are left out. Started from r²SCAN it averaged 0.1 eV above 24 simple solids' measured gaps, and started from HSE06 0.3, scattering by 0.2. From r²SCAN, shallow filled d levels left gaps too narrow, by 1.4 eV in CuCl and 0.5 in ZnO, probably partly because our basis is incomplete. The DFT code calculates the quasiparticle levels. Our own scripts extrapolate them in plane waves and k-points, interpolate the corrections onto the crystal's denser bands, and for heavy atoms may estimate spin–orbit coupling from its effect in r²SCAN.", "caveats": ["One step of GW depends on its start. From PBE it usually leaves gaps too narrow, most with shallow filled d levels, or where it more than doubles PBE's gap.", "It is sometimes given in P-1, a subgroup of this structure's C2/m."]}, "notes": ["G₀W₀ from PBE, by the DFT code, on the structure that r²SCAN+rVV10 relaxed in the DFT code, with the screening's full dependence on frequency and without spin–orbit coupling or phonons."], "caution": "Some of these results are doubtful; see the notes after them.", "structure": {"cell": {"a": 13.865, "b": 4.25, "c": 9.355, "beta": 129.02}, "sites": [["Sb", "4i", 0.1322, 0, 0.2553], ["Te", "4i", 0.1761, 0, 0.5955], ["I", "4i", 0.4193, 0, 0.1359]], "relaxed_in": "r²SCAN+rVV10", "starting_structure": "a measured one from the Crystallography Open Database"}, "values": {"band_gap_by_G₀W₀_from_PBE_in_eV": 1.27, "least_direct_gap_by_G₀W₀_from_PBE_in_eV": 1.69, "excess_of_the_least_direct_gap_over_the_band_gap_by_G₀W₀_from_PBE_in_eV": 0.42}, "notes_on_the_results": {"notes": ["Band gap by G₀W₀: 1.27 eV, indirect, from a point near k = (0, 0.15, 0) to a point near k = (0.27, 0, 0.38). The least direct gap is 1.69 eV, at a point near k = (0.34, 0, 0.35). Here k is in the reciprocal axes of the conventional cell.", "In PBE, G₀W₀'s two edge states lie 0.76 eV apart. With bare exact exchange in place of PBE's exchange and correlation they would lie 4.8 eV apart, so screening takes back 3.5 eV. The quasiparticles' weights Z are 0.75 at the top and 0.76 at the bottom.", "Convergence: 80 k-points, with the screening and the empty bands cut off at 100 eV, give an unconverged 1.19 eV. Extrapolating the mesh, from 24 and 80 points, changes that by +0.01 eV. Extrapolating the basis, by runs with harder PAW files and cutoffs of up to 260 eV on a coarser mesh, and by a remainder that is fitted to higher cutoffs in small cells, changes it by +0.07 eV. An edge lies between the mesh's points, where the correction is interpolated. The numerical error is about ±0.07 eV, mostly from the basis.", "Spin–orbit coupling narrows r²SCAN's gap by 0.13 eV."], "on_the_method": {"caveats": ["An edge lies between the mesh's points, where the correction is interpolated. The numerical error is about ±0.07 eV, mostly from the basis."], "uncertainty_of_the_calculation": {"band gap": "0.07 eV"}}}, "run_times": {"this_calculation": ["G₀W₀@PBE quasiparticle energies with their ground state, 4 runs (6 atoms): from 11 s (3 k-points, 534 bands, 100 eV screening cutoff) to 3.8 min (24 k-points, 534 bands, 100 eV screening cutoff) on 4 vCPUs, summing to 5.8 min.", "G₀W₀@PBE quasiparticle energies with their ground state (6 atoms, 80 k-points, 534 bands, 100 eV screening cutoff): 50 min on 60 vCPUs (AMD EPYC).", "G₀W₀@PBE quasiparticle energies with their ground state (6 atoms, 3 k-points, 2,093 bands, 260 eV screening cutoff): 5.9 min on 16 vCPUs (Intel Xeon).", "r²SCAN+rVV10 single point with band energies (6 atoms, 120 k-points, bands at 28 k-points): 36 s on 4 vCPUs (Intel Xeon).", "r²SCAN single point, 2 runs (6 atoms): 11 s (48 k-points) and 19 s (200 k-points) on 4 vCPUs (Intel Xeon).", "r²SCAN single point with band energies, 5 runs (6 atoms, 48 k-points): from 8 s (bands at 5 k-points) to 25 s (bands at 88 k-points) on 4 vCPUs (Intel Xeon), summing to 71 s.", "r²SCAN+SOC single point with band energies (6 atoms, 48 k-points, with a search for the band edges over many further k-points): 2.2 min on 16 vCPUs (AMD EPYC).", "Together these used 52 vCPU-hours."]}}